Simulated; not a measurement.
{"material": "amorphous SiO₂/largely crystalline HfO₂ with an oxide layer of 50% Nb and 50% Zr", "family": "dipole layers between amorphous silica and largely crystalline hafnia", "design": {"dopant": "Nb", "codopant": "Zr", "share": 50}, "added_cations_1e14_per_cm2": {"Nb": 3.63, "Zr": 3.63}, "method": "Learned potentials made this structure. NEP89 quenched the two films, and PET-MAD relaxed them, and then, with every mass set to 25 u, melted the middle of the stack at 5000 K, held it at 3200 K for 4.5 ps, cooled it to 1400 K in 9 ps and then to 100 K, and relaxed it. r²SCAN at 500 eV (PAW, Γ point, dipole correction) then relaxed it for up to 12 steps, towards 0.12 eV/Å. Atoms tagged 0 stayed where the potentials put them, and those tagged 2 moved as one body. The undoped stacks' and crystalline oxides' values were calculated beforehand in the DFT code, with the same PAW files. A threshold shift is the vacuum step of a blank, which is the same stack with a layer of HfO₂, less this stack's.", "check_against_measurements": "This method missed its check: for six elements, differences between mean shifts were 0.32 V off, where 0.25 was allowed and predicting no change gives 0.44. That supports a large change's direction, and not its size. The other quantities are unchecked. No measured shift was compared for Nb. No measured shift was compared for Zr.", "limits": "There is no silicon channel, gate metal or fixed charge, and the layer was put at the interface by hand. The potentials have no explicit long-range electrostatics. PET-MAD's energies favour large dipoles more than r²SCAN's do, so it probably exaggerates differences between layers. The slab's free faces can set its gap. The melt's height is fixed by an assumed volume for each oxide, which the added thickness mostly repeats.", "note": "This is one small glass. Its step scatters from glass to glass by 0.6 to 1.2 V, depending on the layer, so only the mean of many is a prediction. A state's shares are as the DFT code divides it among the atoms, and another division would give other shares.", "zero_of_the_shifts": "The blank only adds HfO₂ to HfO₂, which should shift nothing, yet its vacuum step lies 0.26 ± 0.05 V from that of the stack with no layer, for an unknown cause. So the zero of these shifts is unsure by about that much, and those from the blank were mostly more negative than the measured ones. This layer's mean shift is negative from the blank and positive from the stack with no layer, so the calculation doesn't show which way it moves a threshold.", "threshold_shift_of_all_cells_V": {"mean": -0.132, "standard_error": 0.067, "cells": 126, "mean_from_the_stack_with_no_layer": 0.133}, "r2SCAN": {"vacuum_step_hafnia_less_silica_eV": -1.967, "slab_gap_eV": 3.863, "highest_filled_state_shares": {"O": 0.95, "Si": 0.0, "Hf": 0.05, "Nb": 0.0, "Zr": 0.0}, "lowest_empty_state_shares": {"O": 0.44, "Si": 0.0, "Hf": 0.39, "Nb": 0.13, "Zr": 0.04}, "threshold_shift_V": 0.292, "largest_force_left_eV_per_angstrom": 0.086, "dopants": {"Nb": {"effective_coordination_number": 4.66, "oxygen_bond_angstrom": 1.912, "share_of_its_oxygens_on_Si": 0.25, "share_of_its_oxygens_on_Hf": 0.65}, "Zr": {"effective_coordination_number": 5.32, "oxygen_bond_angstrom": 2.06, "share_of_its_oxygens_on_Si": 0.16, "share_of_its_oxygens_on_Hf": 0.68}}, "Si_O_Si_bridges": 43, "oxygens_on_one_Si": 10, "O_O_bonds": 0}, "structure_from_the_learned_potentials": {"cell_angstrom": [10.5, 10.5, 30.0], "elements": "O O O Si O O O Si Si Si O O O O Si O O O O O O O O O O Si Si O O O Si Si O Si O O Si O O O Si Si Si O Si O O Si O O O O O O O O Si O Si O O Si Si O Si O Si Si O Si O O O Hf O O Hf O O Hf O O O Hf O O Hf Hf Hf O O Hf Hf O O O Hf Hf O O O O O O O Hf O Hf Hf Hf O O O O O O O Hf O O Hf O O Hf O Hf O O O Hf Hf O Hf O O O O O O O O Hf Hf O O Nb Nb O O Zr O O Zr O O Nb Zr O O O O O O O Nb O Zr O O O", "tags": "10011101101011011000001010011010111000100000101001110010001011000011011122122111111212222111221121222212211112121222111122112111111121211222212111111111111111111111111111", "positions_angstrom": [[8.524, 0.966, 13.154], [8.244, 7.063, 5.365], [1.873, 1.411, 7.184], [0.283, 2.631, 14.665], [1.292, 2.754, 15.951], [2.29, 6.497, 10.41], [1.326, 9.439, 7.453], [6.358, 6.342, 10.751], [9.976, 2.659, 9.866], [7.905, 9.722, 8.66], [6.342, 1.776, 12.143], [9.821, 8.393, 6.643], [8.321, 3.534, 12.385], [2.069, 0.448, 11.964], [4.308, 3.884, 6.573], [2.885, 8.557, 12.405], [5.386, 3.341, 10.56], [9.495, 9.501, 8.99], [7.973, 9.884, 5.449], [5.726, 4.216, 5.85], [7.394, 2.097, 5.717], [3.8, 10.243, 7.678], [1.103, 2.584, 13.293], [7.485, 3.846, 7.766], [7.269, 5.794, 9.517], [7.238, 3.66, 6.153], [0.405, 1.994, 6.933], [0.88, 2.492, 10.74], [4.832, 5.83, 10.844], [1.698, 5.361, 7.92], [6.133, 9.423, 11.137], [2.68, 9.256, 8.301], [2.968, 4.117, 10.351], [3.036, 9.786, 11.367], [8.796, 1.794, 10.623], [7.784, 0.582, 7.779], [1.443, 4.853, 6.389], [3.001, 4.612, 5.879], [2.606, 9.654, 18.691], [8.394, 4.509, 5.375], [8.338, 4.94, 8.624], [3.43, 1.327, 7.574], [1.965, 6.646, 8.859], [0.536, 7.417, 8.916], [7.954, 2.014, 12.003], [4.382, 4.26, 8.177], [9.396, 4.188, 9.642], [0.031, 8.687, 8.046], [7.431, 8.528, 7.622], [2.451, 9.58, 9.87], [4.647, 10.068, 11.23], [4.942, 9.788, 17.247], [0.649, 3.451, 6.296], [0.347, 5.81, 5.586], [7.056, 10.084, 9.98], [4.195, 2.248, 6.486], [9.213, 5.822, 5.901], [9.158, 5.789, 7.528], [5.117, 2.896, 12.132], [9.852, 1.128, 6.053], [6.102, 7.914, 10.61], [1.918, 2.057, 11.975], [8.248, 0.815, 6.226], [3.086, 7.684, 8.24], [8.273, 8.459, 6.206], [10.147, 2.132, 8.329], [3.289, 5.491, 11.164], [4.162, 3.399, 9.519], [3.798, 1.894, 9.046], [7.947, 9.995, 13.665], [9.436, 6.21, 13.823], [7.162, 6.08, 12.13], [9.162, 0.991, 22.359], [5.239, 9.828, 23.06], [3.533, 4.817, 18.852], [3.965, 2.685, 24.258], [5.438, 6.148, 22.748], [3.468, 4.388, 15.702], [9.491, 7.792, 21.906], [2.031, 3.824, 20.447], [7.79, 3.639, 16.971], [6.148, 4.233, 19.522], [7.367, 10.404, 15.137], [2.858, 7.711, 24.004], [1.232, 4.101, 18.509], [1.07, 4.361, 22.565], [5.332, 2.615, 22.717], [7.792, 0.948, 23.896], [0.401, 6.357, 22.547], [3.853, 7.502, 15.308], [2.136, 9.826, 15.87], [7.637, 0.438, 20.461], [2.618, 4.364, 23.867], [3.419, 9.666, 24.453], [9.007, 3.942, 22.102], [7.429, 6.445, 21.623], [0.0, 2.559, 22.824], [0.501, 9.21, 18.957], [6.038, 8.096, 23.549], [6.887, 5.936, 24.245], [3.825, 4.268, 22.222], [6.353, 4.334, 22.34], [7.45, 9.467, 18.964], [8.752, 9.469, 23.858], [1.164, 8.306, 23.095], [8.1, 1.976, 15.585], [7.95, 2.474, 20.056], [3.97, 0.66, 19.006], [7.88, 4.481, 20.517], [8.013, 7.57, 23.419], [6.377, 2.418, 14.96], [9.161, 2.618, 24.377], [7.714, 7.815, 16.391], [1.487, 2.694, 24.43], [1.589, 6.119, 24.308], [1.142, 0.702, 22.889], [4.412, 9.747, 20.553], [8.046, 7.911, 20.202], [0.694, 2.547, 20.912], [4.896, 6.446, 20.702], [10.25, 9.798, 22.296], [3.892, 7.738, 22.346], [9.762, 6.204, 16.674], [6.634, 2.63, 18.311], [6.176, 0.005, 24.635], [5.409, 4.1, 15.38], [4.162, 7.543, 18.544], [1.398, 8.899, 20.725], [7.192, 9.213, 21.556], [3.309, 8.224, 20.332], [6.913, 9.6, 17.025], [0.334, 0.614, 18.177], [7.924, 4.262, 23.743], [9.525, 9.991, 20.357], [6.456, 0.887, 22.331], [1.116, 5.894, 20.573], [8.963, 5.112, 19.01], [6.686, 2.7, 24.226], [9.317, 5.994, 23.755], [3.842, 0.889, 22.382], [4.043, 5.976, 24.267], [7.777, 5.821, 17.166], [2.718, 1.084, 24.028], [5.906, 1.078, 19.449], [6.87, 9.482, 12.584], [5.053, 5.866, 18.895], [8.11, 5.116, 13.456], [2.821, 1.383, 17.324], [7.637, 1.055, 17.346], [2.907, 3.441, 17.316], [10.201, 1.14, 15.211], [3.526, 2.427, 12.18], [2.647, 7.221, 13.799], [0.992, 7.49, 14.83], [3.261, 2.351, 19.733], [1.144, 0.725, 16.56], [0.359, 5.954, 18.546], [9.406, 3.464, 14.73], [6.995, 6.735, 18.889], [1.569, 7.502, 17.967], [4.96, 2.88, 17.265], [9.739, 7.629, 19.163], [9.076, 8.892, 13.985], [5.326, 4.014, 13.278], [9.769, 7.835, 15.461], [10.178, 9.137, 16.681], [3.278, 8.495, 16.923], [7.125, 5.323, 15.051], [5.697, 5.496, 17.071], [2.923, 5.572, 12.722]]}, "structure_after_r2SCAN": {"cell_angstrom": [10.5, 10.5, 30.0], "elements": "O O O Si O O O Si Si Si O O O O Si O O O O O O O O O O Si Si O O O Si Si O Si O O Si O O O Si Si Si O Si O O Si O O O O O O O O Si O Si O O Si Si O Si O Si Si O Si O O O Hf O O Hf O O Hf O O O Hf O O Hf Hf Hf O O Hf Hf O O O Hf Hf O O O O O O O Hf O Hf Hf Hf O O O O O O O Hf O O Hf O O Hf O Hf O O O Hf Hf O Hf O O O O O O O O Hf Hf O O Nb Nb O O Zr O O Zr O O Nb Zr O O O O O O O Nb O Zr O O O", "tags": "10011101101011011000001010011010111000100000101001110010001011000011011122122111111212222111221121222212211112121222111122112111111121211222212111111111111111111111111111", "positions_angstrom": [[8.597, 0.81, 13.058], [8.244, 7.063, 5.365], [1.873, 1.411, 7.184], [0.402, 2.479, 14.614], [1.429, 2.517, 15.885], [2.307, 6.449, 10.399], [1.326, 9.439, 7.453], [6.368, 6.301, 10.745], [9.994, 2.647, 9.855], [7.905, 9.722, 8.66], [6.398, 1.654, 12.05], [9.821, 8.393, 6.643], [8.392, 3.388, 12.372], [2.084, 0.388, 11.971], [4.308, 3.884, 6.573], [2.9, 8.476, 12.361], [5.45, 3.298, 10.511], [9.495, 9.501, 8.99], [7.973, 9.884, 5.449], [5.726, 4.216, 5.85], [7.394, 2.097, 5.717], [3.8, 10.243, 7.678], [1.218, 2.545, 13.247], [7.485, 3.846, 7.766], [7.278, 5.797, 9.503], [7.238, 3.66, 6.153], [0.405, 1.994, 6.933], [0.906, 2.454, 10.712], [4.852, 5.767, 10.844], [1.698, 5.361, 7.92], [6.14, 9.366, 11.133], [2.68, 9.256, 8.301], [2.992, 4.061, 10.346], [3.052, 9.734, 11.365], [8.837, 1.716, 10.56], [7.784, 0.582, 7.779], [1.443, 4.853, 6.389], [3.001, 4.612, 5.879], [2.742, 9.385, 18.588], [8.394, 4.509, 5.375], [8.338, 4.94, 8.624], [3.43, 1.327, 7.574], [1.965, 6.646, 8.859], [0.536, 7.417, 8.916], [8.008, 1.884, 11.944], [4.382, 4.26, 8.177], [9.391, 4.174, 9.65], [0.031, 8.687, 8.046], [7.431, 8.528, 7.622], [2.462, 9.569, 9.869], [4.662, 10.018, 11.255], [5.073, 9.546, 17.16], [0.649, 3.451, 6.296], [0.347, 5.81, 5.586], [7.055, 10.049, 9.985], [4.195, 2.248, 6.486], [9.213, 5.822, 5.901], [9.158, 5.789, 7.528], [5.186, 2.783, 12.056], [9.852, 1.128, 6.053], [6.083, 7.864, 10.601], [1.977, 1.999, 11.912], [8.248, 0.815, 6.226], [3.086, 7.684, 8.24], [8.273, 8.459, 6.206], [10.147, 2.132, 8.329], [3.307, 5.438, 11.138], [4.198, 3.38, 9.507], [3.798, 1.894, 9.046], [8.056, 9.832, 13.582], [9.546, 6.069, 13.726], [7.189, 5.999, 12.11], [9.28, 0.702, 22.22], [5.356, 9.539, 22.921], [3.659, 4.544, 18.771], [4.082, 2.396, 24.119], [5.555, 5.859, 22.608], [3.582, 4.17, 15.638], [9.618, 7.51, 21.76], [2.144, 3.552, 20.322], [7.896, 3.419, 16.895], [6.278, 3.983, 19.401], [7.493, 10.218, 15.058], [2.976, 7.422, 23.865], [1.355, 3.852, 18.395], [1.188, 4.072, 22.426], [5.449, 2.326, 22.578], [7.91, 0.659, 23.757], [0.518, 6.068, 22.408], [4.044, 7.329, 15.187], [2.288, 9.589, 15.728], [7.763, 0.17, 20.335], [2.736, 4.075, 23.728], [3.536, 9.377, 24.314], [9.136, 3.676, 21.97], [7.558, 6.16, 21.495], [0.117, 2.27, 22.685], [0.632, 8.975, 18.833], [6.155, 7.808, 23.41], [7.004, 5.647, 24.106], [3.942, 3.979, 22.083], [6.47, 4.045, 22.202], [7.579, 9.206, 18.843], [8.87, 9.18, 23.719], [1.281, 8.017, 22.956], [8.232, 1.795, 15.498], [8.051, 2.212, 19.959], [4.091, 0.381, 18.899], [8.006, 4.228, 20.391], [8.131, 7.281, 23.28], [6.523, 2.235, 14.856], [9.278, 2.329, 24.238], [7.865, 7.606, 16.272], [1.605, 2.405, 24.291], [1.706, 5.83, 24.17], [1.26, 0.413, 22.75], [4.551, 9.449, 20.44], [8.184, 7.643, 20.065], [0.823, 2.254, 20.778], [5.049, 6.191, 20.574], [10.367, 9.509, 22.157], [4.009, 7.449, 22.207], [9.88, 5.989, 16.564], [6.743, 2.369, 18.212], [6.293, -0.284, 24.496], [5.52, 3.896, 15.301], [4.285, 7.273, 18.418], [1.518, 8.649, 20.604], [7.346, 8.935, 21.438], [3.422, 7.948, 20.204], [7.043, 9.38, 16.916], [0.499, 0.386, 18.062], [8.042, 3.973, 23.604], [9.653, 9.723, 20.22], [6.573, 0.598, 22.192], [1.257, 5.635, 20.452], [9.113, 4.863, 18.914], [6.803, 2.412, 24.087], [9.434, 5.705, 23.616], [3.959, 0.6, 22.243], [4.161, 5.687, 24.128], [7.915, 5.582, 17.061], [2.835, 0.795, 23.889], [6.022, 0.807, 19.331], [6.914, 9.343, 12.562], [5.171, 5.602, 18.774], [8.19, 5.003, 13.365], [2.961, 1.113, 17.207], [7.769, 0.828, 17.248], [3.03, 3.168, 17.217], [10.333, 0.959, 15.08], [3.6, 2.319, 12.088], [2.75, 7.114, 13.744], [1.123, 7.268, 14.826], [3.386, 2.081, 19.619], [1.266, 0.47, 16.421], [0.499, 5.715, 18.414], [9.532, 3.312, 14.706], [7.126, 6.471, 18.772], [1.706, 7.26, 17.859], [5.093, 2.642, 17.145], [9.869, 7.388, 19.012], [9.209, 8.744, 13.881], [5.41, 3.872, 13.223], [9.874, 7.642, 15.357], [10.314, 8.96, 16.561], [3.412, 8.264, 16.809], [7.256, 5.131, 14.978], [5.822, 5.292, 16.955], [2.952, 5.457, 12.698]]}, "run_times": ["melt and quench of 2 cells with the learned potential PET-MAD, 64 runs (170 atoms): 2,002 to 7,638 s each on 4 vCPUs (AMD EPYC, Intel Xeon).", "r²SCAN relaxation, 128 runs (170 atoms): 120 to 1,322 s each on 16 vCPUs (AMD EPYC, Intel Xeon).", "HSE06 single point, 4 runs (170 atoms): 693 to 792 s each on 16 vCPUs (AMD EPYC)."]}